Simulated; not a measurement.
{"film": "amorphous In–Ga–Zn oxide (In:Ga:Zn = 1:4:1)", "defect": "one added H", "method": "Plane-wave PAW DFT in VASP 6.6.1, with the potentials In_d, Ga_d_GW, Zn, O and H, at 450 eV, in a periodic amorphous cell of about 72 metal atoms, made self-consistent at the one k-point (¼, ¼, ¼). Each run begins with a rough one in PBEsol, which in a charged cell gives a BRMIX warning, as it starts from neutral atoms. Every run is a single point at a structure that r²SCAN relaxed in our DFT code, in a cell that a learned potential had quenched. A defect's structure is a minimum from a search about one site. It needn't be the lowest there, nor its charge the stable one. The cell has one defect for about 100 O, and a uniform background cancels any charge. Its O are matched to the perfect film's by the least movement, which also names any vacant site, and a distance from the defect is from the nearest of that site and its H. r²SCAN and LAK are meta-GGAs, and HSE06 is a screened hybrid. A shift is a core electron's binding energy, as XPS sees it, less its element's mean in the perfect cell. An initial-state shift has no hole, and is that of the depth of r²SCAN's 1s level, for the metals too. A shift with the hole comes from the cost in total energy of taking an electron from one atom's O 1s, In 3d, Ga 2p or Zn 2p shell and out of the cell, while the valence electrons relax, without spin, and the atoms and the other core electrons are held. That cost less the 1s level's depth is set against its mean over eight O, or two atoms of that metal, drawn at random from the perfect cell, and the difference is added to the initial-state shift. A defect's cell is aligned with the perfect one on the levels of the half of the atoms that lie furthest from the defect. The atoms described are any hydroxyl's O, the nearest metal to any H on metal and, where electrons are trapped, the nearby metal or pair of metals whose spheres gain most s electrons in r²SCAN. Beside an H, those must also match the metals that hold the electrons in our DFT code. If that leaves no O or no metal, the most changed one is added, which is that within 4 Å whose 1s level the defect moves most, up or down. In, Ga and Zn count as bonded to O within 2.65, 2.35 and 2.5 Å, and to H within 2.45, 2.2 and 2.25, and H to O within 1.3.", "film's_making": "The film is modelled by 8 cubic, periodic and stoichiometric cells of 174 atoms, with no surface and no hydrogen of their own. A learned potential cooled each from a melt, at 10 K/ps from 1,900 to 700 K, at no pressure. r²SCAN relaxed the cells to zero pressure, though a cube keeps a shear stress of about 1 GPa, and aged them: it put a vacancy (neutral, and +2) or a proton at each O, or a hydride beside each metal atom, relaxed, undid that and relaxed again, and kept any form that was over 0.04 eV lower with no O–O or metal–metal bond. A wider search can still find lower ones. A sputtered or ALD film isn't made so, and its structure may differ.", "known_errors": "An initial-state shift can have the wrong sign beside a defect: in our first 450 or so defects, r²SCAN's hole added 0.4 to 1.0 eV at a hydroxyl, and took 0.3 to 1.0 eV from a metal with trapped electrons, 0.2 ± 0.1 from a hydride's metal and 0.1 ± 0.2 from an O beside a vacancy. Beside a charged defect that was alone, with no free carriers, the shifts would be roughly 0.2 eV higher for each positive charge and lower for each negative one, which can be 100% of them, and that isn't added. The few drawn atoms leave the zero of the shifts with a hole unsure by about 0.04 eV, or 8% of a shift of 0.5 eV. In five defects' cells, a cutoff of 600 eV or four k-points moved r²SCAN's shifts by at most 0.01 eV, or 2% of their mean size. Between gases, such shifts were within about 5% of those of PySCF with all electrons, though each metal had only two or three gases. No larger cell was tried, and no second code has repeated a film.", "lab_check": "Against hydroxyls' measured O 1s shifts in eight crystalline hydroxides and oxyhydroxides, r²SCAN's were 14% (0.16 eV) off on average, mostly too small, which passes our bar of 25%. LAK's and HSE06's were 12% off. In amorphous InGaZnO₄, ZnGa₂O₄ and ZnAl₂O₄, seven separations of O 1s from a metal's line, less the same in that metal's own oxide, were 92% (0.23 eV) off in r²SCAN, which misses that bar, though the sources themselves scatter by 0.1 to 0.3 eV. The shifts of metal–metal bonds in GaSe and InSe had the right sign and were 33% too small, but are too few for a test. No shift at a vacancy or a hydride was checked.", "series": "XPS shifts: added H atoms in amorphous In–Ga–Zn oxide (In:Ga:Zn = 1:4:1)", "cell": {"name": "cell 5, site 133", "atoms_with_no_defect": "In12 Ga48 Zn12 O102", "side_Å": 12.86, "film's_density_g/cm³": 5.53}, "charge": "−1", "hydrogen_is": "H on metal", "atoms_within_4_Å_of_the_defect_or_described_below,_by_their_numbers_in_this_cell,_xyz_in_Å": "H 174: 0.00 0.00 0.00; Ga 48: -0.25 -1.37 -0.90; Zn 60: 1.46 0.76 -0.83; O 166: 1.79 -1.11 -1.34; O 104: -0.43 -2.34 0.81; O 122: 0.34 2.32 -1.03; O 135: -0.73 -0.22 -2.52; O 100: -2.35 1.40 -0.23; O 160: 0.06 1.54 2.28; Ga 29: 0.20 2.68 0.81; O 141: -2.27 -1.47 -0.84; O 133: 2.17 1.82 0.88; Ga 56: -2.32 0.43 -1.80; Ga 22: -0.89 0.11 2.95; O 99: -2.40 -0.45 2.00; O 92: 2.30 -1.29 1.91; Ga 35: 0.94 -2.49 2.02; Ga 36: -2.38 -2.15 0.97; Zn 70: 2.99 -1.87 0.18; O 72: 0.06 -3.06 -1.83; Ga 45: -3.37 0.95 1.23; O 98: -0.15 -1.58 3.40; Ga 55: 2.18 1.65 2.76; Ga 14: 2.15 -0.84 -3.15; O 106: 1.60 0.87 -3.55", "about_this_form": ["This form came from a search for H on metal, which usually isn't the lowest at this charge: in r²SCAN a hydroxyl beside a metal–metal bond is often lower."], "atoms": [{"line": "O 1s of atom 166", "is": "the most changed O within 4 Å", "neighbours_(and_how_many_O_each_metal_has)": "Ga at 1.87 Å (4 O), Zn at 1.97 Å (4 O), Zn at 2.08 Å (4 O), Ga at 2.10 Å (5 O)", "from_the_defect_Å": 2.49, "in_the_perfect_film": "Ga at 1.93 Å (4 O), Zn at 1.94 Å (5 O), Ga at 2.01 Å (5 O), Zn at 2.15 Å (4 O)", "moved_from_there_Å": 0.21, "initial-state_shift_in_r²SCAN_eV": -0.1, "of_which_the_change_from_the_perfect_film_eV": -0.63, "shift_with_the_hole_eV": {"r²SCAN": -0.19, "LAK": -0.22, "HSE06": -0.22}}, {"line": "Ga 2p of atom 48", "is": "the nearest metal to an H on metal", "neighbours": "O at 1.95, 1.97, 2.02, 2.04 and 2.10 Å; H at 1.66 Å; nearest metal Zn at 2.74 Å", "from_the_defect_Å": 1.66, "in_the_perfect_film": "O at 1.87, 1.88, 1.91, 2.01 and 2.01 Å; nearest metal Ga at 2.91 Å", "moved_from_there_Å": 0.2, "initial-state_shift_in_r²SCAN_eV": -0.34, "of_which_the_change_from_the_perfect_film_eV": -0.37, "shift_with_the_hole_eV": {"r²SCAN": -0.56, "LAK": -0.52, "HSE06": -0.61}}], "other_atoms_within_4_Å": {"columns": "the atom (and its neighbours), its distance from the defect in Å, its initial-state shift in r²SCAN, and the change in that from the perfect film, in eV", "rows": ["Zn 60 (4 O and 1 H, was 5 O) 1.84 0.11 -0.19", "O 104 (Ga3) 2.52 -0.69 -0.39", "O 122 (Ga2Zn) 2.56 -0.32 -0.23", "O 135 (InGa2) 2.63 -0.79 -0.44", "O 100 (Ga3) 2.75 -0.50 -0.14", "O 160 (Ga3) 2.75 -0.20 -0.06", "Ga 29 (5 O) 2.80 -0.06 -0.02", "O 141 (InGa3) 2.83 -0.41 -0.18", "O 133 (Ga3Zn) 2.96 -0.07 0.01", "Ga 56 (5 O) 2.97 -0.60 -0.14", "Ga 22 (4 O) 3.09 0.26 -0.02", "O 99 (Ga3) 3.16 0.22 0.00", "O 92 (GaZn2) 3.26 -0.84 0.00", "Ga 35 (5 O) 3.34 -0.33 -0.17", "Ga 36 (5 O) 3.35 -0.32 -0.09", "Zn 70 (4 O) 3.53 0.04 -0.21", "O 72 (Ga3) 3.57 0.13 -0.35", "Ga 45 (4 O) 3.71 -0.53 -0.01", "O 98 (Ga3) 3.75 0.24 -0.05", "Ga 55 (5 O) 3.88 -0.42 -0.01", "Ga 14 (4 O) 3.91 -0.15 -0.40", "O 106 (In2Ga, was In2GaZn) 3.99 -0.52 -0.35"]}, "initial-state_shifts_in_r²SCAN_of_the_cell's_102_O": {"mean_change_from_the_perfect_film_of_the_13_within_4_Å_eV": -0.22, "greatest_eV": {"here": 1.22, "at_the_same_sites_in_the_perfect_film": 1.21}, "number_over_+0.8_eV": {"here": 3, "at_the_same_sites_in_the_perfect_film": 3}}, "rough_addition_to_the_shifts_beside_the_defect_if_it_were_alone,_with_no_background_or_free_carriers,_as_a_point_charge_in_the_film's_calculated_static_permittivity_eV": -0.22, "mean_seconds_for_one_hole_on_16_vCPUs,_with_the_last_two_starting_from_r²SCAN's_orbitals": {"the start in PBEsol": 242, "r²SCAN": 350, "LAK": 316, "HSE06": 2570}, "run_times": ["r²SCAN ground state, with core levels and field gradients, in VASP, 2 runs (174 to 175 atoms): 490 to 619 s each on 16 vCPUs (Intel Xeon).", "single points with a core hole in r²SCAN, then LAK, then HSE06, in VASP, 2 runs (175 atoms): 3,174 to 3,784 s each on 16 vCPUs (Intel Xeon).", "LAK ground state, with core levels and field gradients, in VASP (175 atoms): 917 s on 16 vCPUs (AMD EPYC).", "HSE06 ground state, with core levels and field gradients, in VASP (175 atoms): 5,524 s on 16 vCPUs (AMD EPYC)."]}